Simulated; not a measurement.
{"material": "amorphous Al₀.₇Ca₀.₃O₁.₃₅ on SiGe₃", "family": "amorphous insulators on silicon, germanium and other cubic channels", "design": {"channel": "SiGe3", "host": "Al", "guest": "Ca", "share": 0.3, "nitrogen": 0}, "what": "one periodic stack of amorphous Al₀.₇Ca₀.₃O₁.₃₅ and SiGe₃(001), with two interfaces", "formula": "Al42Ca18Ge64O97Si24", "method": "A stack is periodic, with two abrupt interfaces on SiGe₃(001), and has no native oxide, interlayer, hydrogen or fixed charge. The insulator has just enough extra anions to take the electrons of the faces' cut bonds. The channel is an unstrained, ordered cell of eight atoms, and not a random alloy. The insulator was melted and quenched between the faces by the learned potential PET-MAD, with every mass set to 25 u, under restraints that keep the channel whole, its back bonds free of anions, the anions apart and the film unpolarised. Then r²SCAN relaxed it for up to about eight steps at one k-point, with the channel's inner planes held, and lined up the two sides by the potentials at their atoms. The insulator's edges are medians over 6 cells of the glass alone, which PET-MAD quenched and r²SCAN relaxed. They are from PBE0 with 1/ε∞ of exact exchange, in one snapshot of PET-MAD's zero-point and 300 K vibrations. The channel's edges are HSE06's at r²SCAN's lattice, with the valence edge raised as spin–orbit coupling raises r²SCAN's. The code is our DFT code, but for the channel's lattice and spin–orbit shift and the glass's ε∞, which are VASP's.", "check_against_measurements": {"summary": "This method failed its check, against internal photoemission from one group on 12 channels and photoemission from seven groups on silicon. Between channels, a change in the insulator's conduction edge over the channel's valence edge was 0.68 eV off (root mean square), where 0.5 was allowed and predicting no change gives 0.70. A change of insulator was 0.69 eV off for electrons, against 0.64, and 0.87 for holes, against 0.92. Without silica, both were about twice as far off as predicting no change. Against internal photoemission, the conduction edges of insulators other than silica lay 0.5 eV too low on silicon, on average, and 0.5 eV too high on germanium. Barriers for holes were 0.7 eV too high on average, and Al₂O₃'s and HfO₂'s on silicon 0.9 to 2.3 eV too high. Nine of the alloy channels weren't compared, SiGe among them. The channel's gap, which the barrier for electrons subtracts, is unchecked, as are the density, the permittivity and the bonds.", "properties": {}}, "caveats": ["The potential feels no long-range field, and it sets where the ions near the interface end up, and so the interface's dipole. Melting eight pairs again in r²SCAN moved their mean barriers by up to 0.7 eV, and the standard errors leave that out.", "A stack has a gap if r²SCAN gives it over 0.3 eV at its one k-point. The others are averaged in, and the mean is unsound if they are the majority.", "By our own rule, a cell is partly crystallised if its cations' strongest Bragg peak is over half a perfect crystal's. Glassy ones have 0.15 to 0.4 of it, and some lie between.", "The hybrid's gaps of these glasses can miss those of real films by about 2 eV either way. Silica's is 9.9 eV against a measured 8.9 (Afanas'ev and Stesmans, 2000)."], "this_stack": {"electron_barrier_ev": 2.648, "hole_barrier_ev": 3.394, "r2scan_gap_at_one_k_point_ev": 0.538}, "mean_of_all_stacks": {"electron_barrier_ev": 2.536, "hole_barrier_ev": 3.516, "percent_with_a_gap": 80.0}, "partly_crystallised": false, "strongest_bragg_peak_of_the_cations": 0.29, "mean_atom_of_the_channel_faces": {"bonds_to_insulator_anions": 2.0, "bonds_to_insulator_cations": 0.0, "bonds_along_the_face": 0.0, "share_with_under_four_bonds": 0.125}, "largest_force_left_ev_angstrom": 0.649, "quench_ps": 14.1, "structure_from_learned_potential": {"lattice_angstrom": [[11.229, 0.0, 0.0], [0.0, 11.229, 0.0], [0.0, 0.0, 32.11]], "sites_fractional": [["Ge", 0.9762, 0.9852, 0.431], ["Ge", 0.2875, 0.2553, 0.4297], ["Ge", 0.0398, 0.4702, 0.4434], ["Ge", 0.2703, 0.7796, 0.4471], ["Ge", 0.5106, 0.9647, 0.4356], ["Ge", 0.7755, 0.2616, 0.428], ["Ge", 0.4965, 0.4848, 0.4354], ["Ge", 0.7841, 0.7504, 0.4396], ["Ge", 0.3945, 0.1065, 0.3917], ["Ge", 0.3716, 0.6318, 0.3983], ["Ge", 0.8761, 0.1197, 0.3848], ["Ge", 0.8934, 0.6023, 0.3987], ["Si", 0.1389, 0.3615, 0.3899], ["Si", 0.1339, 0.8779, 0.3967], ["Si", 0.6382, 0.384, 0.3906], ["Si", 0.6462, 0.8593, 0.3922], ["Si", 0.2508, 0.9977, 0.351], ["Si", 0.2518, 0.5032, 0.3515], ["Si", 0.7452, 0.9957, 0.3479], ["Si", 0.757, 0.5067, 0.3499], ["Ge", 0.0049, 0.251, 0.3477], ["Ge", 0.0063, 0.7468, 0.3538], ["Ge", 0.5084, 0.253, 0.3504], ["Ge", 0.5013, 0.7499, 0.3518], ["Ge", 0.1264, 0.1236, 0.306], ["Ge", 0.3736, 0.3764, 0.306], ["Ge", 0.1264, 0.6236, 0.306], ["Ge", 0.3736, 0.8764, 0.306], ["Ge", 0.6264, 0.1236, 0.306], ["Ge", 0.8736, 0.3764, 0.306], ["Ge", 0.6264, 0.6236, 0.306], ["Ge", 0.8736, 0.8764, 0.306], ["Ge", 0.0014, 0.9986, 0.2613], ["Ge", 0.2486, 0.2514, 0.2613], ["Ge", 0.0014, 0.4986, 0.2613], ["Ge", 0.2486, 0.7514, 0.2613], ["Ge", 0.5014, 0.9986, 0.2613], ["Ge", 0.7486, 0.2514, 0.2613], ["Ge", 0.5014, 0.4986, 0.2613], ["Ge", 0.7486, 0.7514, 0.2613], ["Ge", 0.3736, 0.1236, 0.2176], ["Ge", 0.3736, 0.6236, 0.2176], ["Ge", 0.8736, 0.1236, 0.2176], ["Ge", 0.8736, 0.6236, 0.2176], ["Si", 0.1264, 0.3764, 0.2176], ["Si", 0.1264, 0.8764, 0.2176], ["Si", 0.6264, 0.3764, 0.2176], ["Si", 0.6264, 0.8764, 0.2176], ["Si", 0.2486, 0.9986, 0.1749], ["Si", 0.2486, 0.4986, 0.1749], ["Si", 0.7486, 0.9986, 0.1749], ["Si", 0.7486, 0.4986, 0.1749], ["Ge", 0.0014, 0.2514, 0.1748], ["Ge", 0.0014, 0.7514, 0.1748], ["Ge", 0.5014, 0.2514, 0.1748], ["Ge", 0.5014, 0.7514, 0.1748], ["Ge", 0.1264, 0.1236, 0.1311], ["Ge", 0.3736, 0.3764, 0.1311], ["Ge", 0.1264, 0.6236, 0.1311], ["Ge", 0.3736, 0.8764, 0.1311], ["Ge", 0.6264, 0.1236, 0.1311], ["Ge", 0.8736, 0.3764, 0.1311], ["Ge", 0.6264, 0.6236, 0.1311], ["Ge", 0.8736, 0.8764, 0.1311], ["Ge", 0.9954, 0.002, 0.0864], ["Ge", 0.2481, 0.2574, 0.0843], ["Ge", 0.0077, 0.494, 0.0825], ["Ge", 0.2438, 0.7552, 0.0873], ["Ge", 0.5013, 0.9973, 0.0878], ["Ge", 0.7531, 0.2553, 0.0826], ["Ge", 0.4928, 0.5068, 0.0852], ["Ge", 0.7394, 0.756, 0.083], ["Ge", 0.3666, 0.1122, 0.0458], ["Ge", 0.3739, 0.6472, 0.0409], ["Ge", 0.8688, 0.1128, 0.037], ["Ge", 0.8697, 0.6213, 0.0414], ["Si", 0.1412, 0.3788, 0.033], ["Si", 0.1316, 0.8896, 0.0448], ["Si", 0.6129, 0.3795, 0.042], ["Si", 0.6045, 0.8807, 0.0379], ["Si", 0.279, 0.0315, 0.9848], ["Si", 0.2641, 0.5325, 0.9914], ["Si", 0.7173, 0.0065, 0.9921], ["Si", 0.7833, 0.502, 0.9871], ["Ge", 0.0393, 0.2012, 0.997], ["Ge", 0.9831, 0.7856, 0.0095], ["Ge", 0.5187, 0.2157, 0.0056], ["Ge", 0.4518, 0.7933, 0.9871], ["O", 0.3756, 0.3841, 0.4332], ["O", 0.0702, 0.6547, 0.5523], ["O", 0.4082, 0.8595, 0.4601], ["O", 0.535, 0.5346, 0.9054], ["Ca", 0.6942, 0.5276, 0.5335], ["Al", 0.1635, 0.8864, 0.54], ["O", 0.374, 0.1277, 0.8053], ["O", 0.7701, 0.1768, 0.9073], ["O", 0.552, 0.0012, 0.4893], ["O", 0.5176, 0.043, 0.6891], ["O", 0.682, 0.1623, 0.4538], ["O", 0.7279, 0.7047, 0.4878], ["Ca", 0.1114, 0.1171, 0.7208], ["Ca", 0.585, 0.7373, 0.8987], ["O", 0.3708, 0.48, 0.9617], ["Ca", 0.3343, 0.4612, 0.886], ["Al", 0.4277, 0.4845, 0.5339], ["O", 0.8063, 0.1305, 0.8214], ["O", 0.0034, 0.0861, 0.471], ["O", 0.2224, 0.5731, 0.8388], ["O", 0.7844, 0.0239, 0.525], ["Ca", 0.0076, 0.693, 0.6934], ["Ca", 0.5875, 0.5605, 0.7853], ["O", 0.1403, 0.0776, 0.9831], ["Al", 0.2246, 0.3423, 0.5242], ["Ca", 0.7305, 0.8352, 0.5401], ["O", 0.0841, 0.3834, 0.4951], ["O", 0.8305, 0.3672, 0.9837], ["O", 0.3993, 0.3375, 0.55], ["Ca", 0.175, 0.1826, 0.8234], ["O", 0.8043, 0.7391, 0.8904], ["O", 0.2473, 0.5172, 0.7499], ["O", 0.3482, 0.7076, 0.6032], ["O", 0.2692, 0.5029, 0.5264], ["O", 0.2125, 0.9145, 0.5909], ["Al", 0.3636, 0.0353, 0.6848], ["Al", 0.3495, 0.9927, 0.7802], ["O", 0.163, 0.3068, 0.7114], ["O", 0.6328, 0.4773, 0.9972], ["O", 0.4329, 0.8642, 0.8615], ["O", 0.9921, 0.7997, 0.9512], ["O", 0.7384, 0.0989, 0.6476], ["Al", 0.4954, 0.7162, 0.5889], ["Al", 0.8686, 0.5796, 0.8954], ["Al", 0.6442, 0.4555, 0.8729], ["O", 0.3094, 0.8891, 0.9825], ["O", 0.0227, 0.7626, 0.8167], ["Al", 0.6093, 0.2147, 0.9191], ["O", 0.6272, 0.117, 0.9724], ["O", 0.4194, 0.0898, 0.5497], ["O", 0.6789, 0.3647, 0.917], ["Ca", 0.9006, 0.3793, 0.8022], ["O", 0.5881, 0.2017, 0.7824], ["Ca", 0.5527, 0.4185, 0.6422], ["O", 0.8022, 0.6692, 0.5813], ["O", 0.9239, 0.2134, 0.5417], ["O", 0.7636, 0.5522, 0.67], ["O", 0.2737, 0.9738, 0.5118], ["O", 0.0232, 0.6281, 0.8911], ["Al", 0.3802, 0.5046, 0.7193], ["Al", 0.6031, 0.3204, 0.745], ["O", 0.9074, 0.9653, 0.8827], ["O", 0.6277, 0.2763, 0.6931], ["Al", 0.2813, 0.9015, 0.8634], ["O", 0.8705, 0.3448, 0.462], ["Ca", 0.1237, 0.1056, 0.6121], ["O", 0.1644, 0.3472, 0.6243], ["O", 0.0824, 0.8307, 0.7364], ["O", 0.1005, 0.389, 0.7914], ["Al", 0.1078, 0.7131, 0.9283], ["Al", 0.2561, 0.3048, 0.6674], ["O", 0.5923, 0.7113, 0.8294], ["Al", 0.6832, 0.0754, 0.7899], ["O", 0.2506, 0.0494, 0.8762], ["O", 0.4343, 0.6485, 0.7129], ["Ca", 0.8565, 0.9659, 0.681], ["O", 0.9987, 0.2059, 0.8603], ["O", 0.7301, 0.412, 0.7527], ["O", 0.7868, 0.0503, 0.7469], ["O", 0.7747, 0.5244, 0.8537], ["O", 0.6496, 0.9408, 0.8126], ["O", 0.0269, 0.9579, 0.5429], ["Ca", 0.7718, 0.2136, 0.5909], ["O", 0.0976, 0.5084, 0.6827], ["Al", 0.6675, 0.1075, 0.5034], ["Al", 0.5283, 0.4506, 0.9527], ["Al", 0.9382, 0.0663, 0.5205], ["O", 0.9483, 0.5092, 0.7409], ["O", 0.333, 0.3542, 0.8238], ["Al", 0.5251, 0.8475, 0.817], ["O", 0.889, 0.4775, 0.5342], ["O", 0.0363, 0.0277, 0.7876], ["O", 0.1751, 0.7321, 0.6595], ["Al", 0.4663, 0.2558, 0.8231], ["Ca", 0.233, 0.5625, 0.6296], ["O", 0.2215, 0.7624, 0.5024], ["O", 0.7946, 0.5732, 0.9447], ["O", 0.9629, 0.5213, 0.6158], ["O", 0.0006, 0.0886, 0.6666], ["Al", 0.8742, 0.11, 0.8714], ["O", 0.5132, 0.5685, 0.5684], ["Al", 0.0989, 0.4392, 0.7349], ["O", 0.1906, 0.7827, 0.8867], ["O", 0.1791, 0.6139, 0.9615], ["O", 0.9493, 0.2329, 0.7551], ["O", 0.9371, 0.4075, 0.9008], ["Ca", 0.5379, 0.8141, 0.6975], ["O", 0.6029, 0.7333, 0.6296], ["O", 0.1854, 0.2131, 0.5536], ["Al", 0.7982, 0.5388, 0.7289], ["O", 0.1211, 0.5965, 0.4599], ["O", 0.3566, 0.104, 0.9513], ["Ca", 0.7932, 0.7624, 0.8166], ["Al", 0.9383, 0.3433, 0.5126], ["Al", 0.7529, 0.6924, 0.6354], ["O", 0.2862, 0.1516, 0.6596], ["O", 0.9027, 0.3322, 0.6493], ["Al", 0.2804, 0.1229, 0.5257], ["Al", 0.327, 0.1611, 0.9023], ["Al", 0.2354, 0.4588, 0.8016], ["O", 0.3587, 0.8881, 0.6659], ["O", 0.2848, 0.017, 0.7318], ["Al", 0.086, 0.8788, 0.7873], ["O", 0.2157, 0.2866, 0.8987], ["O", 0.9853, 0.2294, 0.9452], ["Al", 0.5973, 0.1483, 0.662], ["Al", 0.0559, 0.2937, 0.9008], ["O", 0.359, 0.4279, 0.6701], ["O", 0.713, 0.4133, 0.5984], ["O", 0.8476, 0.7834, 0.6616], ["O", 0.479, 0.2039, 0.8816], ["Al", 0.8383, 0.3127, 0.9314], ["O", 0.2789, 0.2313, 0.4845], ["O", 0.5221, 0.496, 0.4897], ["Al", 0.1145, 0.682, 0.8495], ["O", 0.515, 0.834, 0.5517], ["O", 0.6289, 0.2152, 0.5392], ["O", 0.484, 0.4191, 0.7463], ["Al", 0.9058, 0.105, 0.7794], ["O", 0.5343, 0.2254, 0.6186], ["Al", 0.4348, 0.9422, 0.5239], ["Al", 0.8236, 0.4558, 0.6316], ["Al", 0.9383, 0.5912, 0.5679], ["Ca", 0.2715, 0.7815, 0.723], ["Ca", 0.8344, 0.2225, 0.6994], ["Al", 0.4943, 0.2194, 0.5664], ["Al", 0.8668, 0.86, 0.9182], ["Al", 0.0392, 0.4081, 0.647], ["O", 0.5644, 0.3896, 0.8331], ["O", 0.505, 0.2931, 0.9563], ["O", 0.45, 0.8742, 0.7692], ["O", 0.2356, 0.903, 0.8083], ["O", 0.8811, 0.8731, 0.4534], ["O", 0.7391, 0.663, 0.7534], ["Al", 0.1636, 0.6164, 0.5121], ["O", 0.7668, 0.9216, 0.9556], ["Al", 0.2674, 0.8193, 0.6288]]}, "structure_after_r2scan": {"lattice_angstrom": [[11.229, 0.0, 0.0], [0.0, 11.229, 0.0], [0.0, 0.0, 32.11]], "sites_fractional": [["Ge", 0.9752, 0.98, 0.4316], ["Ge", 0.279, 0.2528, 0.4342], ["Ge", 0.004, 0.4699, 0.433], ["Ge", 0.2664, 0.7722, 0.4479], ["Ge", 0.5036, 0.9593, 0.4354], ["Ge", 0.7827, 0.2664, 0.429], ["Ge", 0.4899, 0.4765, 0.4373], ["Ge", 0.7795, 0.7493, 0.4386], ["Ge", 0.3868, 0.1069, 0.3945], ["Ge", 0.3702, 0.6248, 0.3997], ["Ge", 0.8756, 0.1168, 0.3861], ["Ge", 0.8812, 0.6087, 0.3933], ["Si", 0.1351, 0.3573, 0.3913], ["Si", 0.1338, 0.8757, 0.3976], ["Si", 0.6365, 0.382, 0.3925], ["Si", 0.6419, 0.8586, 0.3923], ["Si", 0.2493, 0.9965, 0.351], ["Si", 0.2495, 0.4991, 0.3519], ["Si", 0.7434, 0.9953, 0.3479], ["Si", 0.7499, 0.5027, 0.3484], ["Ge", 0.0033, 0.2484, 0.3474], ["Ge", 0.0063, 0.7491, 0.3525], ["Ge", 0.5064, 0.2497, 0.3515], ["Ge", 0.4975, 0.7473, 0.3516], ["Ge", 0.1264, 0.1236, 0.306], ["Ge", 0.3736, 0.3764, 0.306], ["Ge", 0.1264, 0.6236, 0.306], ["Ge", 0.3736, 0.8764, 0.306], ["Ge", 0.6264, 0.1236, 0.306], ["Ge", 0.8736, 0.3764, 0.306], ["Ge", 0.6264, 0.6236, 0.306], ["Ge", 0.8736, 0.8764, 0.306], ["Ge", 0.0014, 0.9986, 0.2613], ["Ge", 0.2486, 0.2514, 0.2613], ["Ge", 0.0014, 0.4986, 0.2613], ["Ge", 0.2486, 0.7514, 0.2613], ["Ge", 0.5014, 0.9986, 0.2613], ["Ge", 0.7486, 0.2514, 0.2613], ["Ge", 0.5014, 0.4986, 0.2613], ["Ge", 0.7486, 0.7514, 0.2613], ["Ge", 0.3736, 0.1236, 0.2176], ["Ge", 0.3736, 0.6236, 0.2176], ["Ge", 0.8736, 0.1236, 0.2176], ["Ge", 0.8736, 0.6236, 0.2176], ["Si", 0.1264, 0.3764, 0.2176], ["Si", 0.1264, 0.8764, 0.2176], ["Si", 0.6264, 0.3764, 0.2176], ["Si", 0.6264, 0.8764, 0.2176], ["Si", 0.2486, 0.9986, 0.1749], ["Si", 0.2486, 0.4986, 0.1749], ["Si", 0.7486, 0.9986, 0.1749], ["Si", 0.7486, 0.4986, 0.1749], ["Ge", 0.0014, 0.2514, 0.1748], ["Ge", 0.0014, 0.7514, 0.1748], ["Ge", 0.5014, 0.2514, 0.1748], ["Ge", 0.5014, 0.7514, 0.1748], ["Ge", 0.1264, 0.1236, 0.1311], ["Ge", 0.3736, 0.3764, 0.1311], ["Ge", 0.1264, 0.6236, 0.1311], ["Ge", 0.3736, 0.8764, 0.1311], ["Ge", 0.6264, 0.1236, 0.1311], ["Ge", 0.8736, 0.3764, 0.1311], ["Ge", 0.6264, 0.6236, 0.1311], ["Ge", 0.8736, 0.8764, 0.1311], ["Ge", 0.9943, 0.0006, 0.0865], ["Ge", 0.2475, 0.2586, 0.0845], ["Ge", 0.0085, 0.4937, 0.0832], ["Ge", 0.241, 0.7549, 0.0877], ["Ge", 0.5001, 0.9987, 0.0883], ["Ge", 0.754, 0.2568, 0.0828], ["Ge", 0.4906, 0.5096, 0.0857], ["Ge", 0.7408, 0.7548, 0.0846], ["Ge", 0.3691, 0.1181, 0.0459], ["Ge", 0.3726, 0.6489, 0.041], ["Ge", 0.8702, 0.1155, 0.038], ["Ge", 0.8695, 0.6193, 0.0421], ["Si", 0.1393, 0.38, 0.0324], ["Si", 0.1406, 0.8986, 0.0449], ["Si", 0.6099, 0.3821, 0.0425], ["Si", 0.6053, 0.8754, 0.0413], ["Si", 0.2798, 0.0399, 0.9859], ["Si", 0.2633, 0.5318, 0.9924], ["Si", 0.7187, 0.0025, 0.9989], ["Si", 0.7778, 0.5038, 0.9883], ["Ge", 0.0356, 0.2045, 0.9964], ["Ge", 0.9961, 0.7777, 0.0122], ["Ge", 0.5238, 0.2168, 0.0053], ["Ge", 0.4553, 0.7976, 0.9878], ["O", 0.3679, 0.3794, 0.4422], ["O", 0.0639, 0.6457, 0.5542], ["O", 0.4051, 0.8523, 0.4626], ["O", 0.5293, 0.5494, 0.9069], ["Ca", 0.6847, 0.5248, 0.5341], ["Al", 0.1504, 0.8667, 0.5381], ["O", 0.362, 0.1266, 0.8038], ["O", 0.7537, 0.1841, 0.9064], ["O", 0.5496, 0.9988, 0.4882], ["O", 0.4984, 0.0481, 0.6913], ["O", 0.6938, 0.1901, 0.4636], ["O", 0.7229, 0.6999, 0.4863], ["Ca", 0.0939, 0.1235, 0.7169], ["Ca", 0.5759, 0.75, 0.8986], ["O", 0.3679, 0.4775, 0.9621], ["Ca", 0.3385, 0.4597, 0.8805], ["Al", 0.4199, 0.4764, 0.5346], ["O", 0.7948, 0.1266, 0.8217], ["O", 0.9996, 0.0797, 0.4722], ["O", 0.2071, 0.5692, 0.8369], ["O", 0.7783, 0.0157, 0.5256], ["Ca", 0.9916, 0.6998, 0.691], ["Ca", 0.5582, 0.5745, 0.7779], ["O", 0.1402, 0.0863, 0.9823], ["Al", 0.22, 0.3298, 0.5348], ["Ca", 0.7159, 0.8297, 0.5381], ["O", 0.0905, 0.3852, 0.5108], ["O", 0.8166, 0.3666, 0.9834], ["O", 0.3876, 0.3285, 0.5511], ["Ca", 0.1607, 0.1701, 0.8237], ["O", 0.7974, 0.7453, 0.893], ["O", 0.2327, 0.5137, 0.7469], ["O", 0.3411, 0.6979, 0.6062], ["O", 0.2671, 0.503, 0.5305], ["O", 0.2075, 0.9006, 0.5878], ["Al", 0.3456, 0.0348, 0.685], ["Al", 0.3342, 0.9914, 0.7788], ["O", 0.1182, 0.3163, 0.6963], ["O", 0.627, 0.4843, 0.9983], ["O", 0.4218, 0.8642, 0.8624], ["O", 0.9895, 0.8002, 0.9547], ["O", 0.7156, 0.1029, 0.6469], ["Al", 0.4841, 0.7069, 0.5883], ["Al", 0.8622, 0.5843, 0.8968], ["Al", 0.632, 0.4781, 0.8697], ["O", 0.3212, 0.8998, 0.9808], ["O", 0.0095, 0.7636, 0.8199], ["Al", 0.5988, 0.2368, 0.9102], ["O", 0.6289, 0.1103, 0.9825], ["O", 0.4058, 0.0737, 0.5474], ["O", 0.673, 0.3807, 0.9118], ["Ca", 0.8883, 0.3793, 0.7971], ["O", 0.5781, 0.2102, 0.7846], ["Ca", 0.5314, 0.4191, 0.6355], ["O", 0.7897, 0.6671, 0.5805], ["O", 0.9124, 0.2096, 0.5399], ["O", 0.7524, 0.5522, 0.6689], ["O", 0.2585, 0.9553, 0.5094], ["O", 0.0173, 0.63, 0.8936], ["Al", 0.3665, 0.4957, 0.7172], ["Al", 0.5876, 0.3229, 0.7441], ["O", 0.901, 0.9748, 0.8882], ["O", 0.6126, 0.279, 0.6927], ["Al", 0.2711, 0.9041, 0.8645], ["O", 0.8969, 0.358, 0.4591], ["Ca", 0.1019, 0.0719, 0.6103], ["O", 0.1576, 0.3644, 0.617], ["O", 0.0763, 0.8122, 0.7395], ["O", 0.0856, 0.3857, 0.7849], ["Al", 0.104, 0.7136, 0.9297], ["Al", 0.2425, 0.3039, 0.659], ["O", 0.579, 0.7099, 0.8291], ["Al", 0.6669, 0.0771, 0.791], ["O", 0.2412, 0.0516, 0.8783], ["O", 0.4307, 0.6388, 0.7163], ["Ca", 0.8251, 0.9664, 0.6801], ["O", 0.9869, 0.2096, 0.8605], ["O", 0.7112, 0.4185, 0.7521], ["O", 0.7656, 0.0491, 0.7471], ["O", 0.7695, 0.5391, 0.853], ["O", 0.6308, 0.9456, 0.815], ["O", 0.0192, 0.9517, 0.5445], ["Ca", 0.7679, 0.2128, 0.5913], ["O", 0.0844, 0.5237, 0.68], ["Al", 0.6623, 0.1045, 0.5061], ["Al", 0.5264, 0.4567, 0.9521], ["Al", 0.931, 0.0606, 0.5207], ["O", 0.9309, 0.5093, 0.7385], ["O", 0.3114, 0.3497, 0.8214], ["Al", 0.5109, 0.8476, 0.817], ["O", 0.8753, 0.474, 0.5342], ["O", 0.0198, 0.0219, 0.7863], ["O", 0.1571, 0.7419, 0.6571], ["Al", 0.4483, 0.2612, 0.8198], ["Ca", 0.1845, 0.576, 0.6173], ["O", 0.2034, 0.74, 0.4998], ["O", 0.7924, 0.5778, 0.9468], ["O", 0.9516, 0.5187, 0.6158], ["O", 0.9789, 0.0744, 0.6661], ["Al", 0.863, 0.1134, 0.8718], ["O", 0.5059, 0.5566, 0.5707], ["Al", 0.0827, 0.4481, 0.7302], ["O", 0.1845, 0.7818, 0.8877], ["O", 0.1749, 0.6195, 0.9654], ["O", 0.9321, 0.2266, 0.7535], ["O", 0.9284, 0.413, 0.9015], ["Ca", 0.5244, 0.8101, 0.6961], ["O", 0.5894, 0.7295, 0.6293], ["O", 0.1829, 0.189, 0.5596], ["Al", 0.7814, 0.5423, 0.727], ["O", 0.0743, 0.5802, 0.4623], ["O", 0.3528, 0.1181, 0.9519], ["Ca", 0.782, 0.7461, 0.817], ["Al", 0.9443, 0.3452, 0.5153], ["Al", 0.7394, 0.6897, 0.6343], ["O", 0.26, 0.1468, 0.6597], ["O", 0.8946, 0.3287, 0.6492], ["Al", 0.262, 0.1034, 0.5255], ["Al", 0.3147, 0.168, 0.9028], ["Al", 0.2172, 0.4557, 0.7986], ["O", 0.3488, 0.8864, 0.6662], ["O", 0.264, 0.0164, 0.7315], ["Al", 0.0743, 0.8746, 0.7881], ["O", 0.2055, 0.2916, 0.899], ["O", 0.9754, 0.233, 0.9451], ["Al", 0.575, 0.152, 0.6623], ["Al", 0.0461, 0.2985, 0.9006], ["O", 0.3485, 0.4167, 0.6698], ["O", 0.7034, 0.4073, 0.599], ["O", 0.8278, 0.785, 0.661], ["O", 0.4636, 0.2155, 0.8791], ["Al", 0.8275, 0.3182, 0.9304], ["O", 0.2596, 0.2191, 0.4878], ["O", 0.5189, 0.4932, 0.4914], ["Al", 0.1053, 0.6817, 0.8505], ["O", 0.503, 0.821, 0.5496], ["O", 0.6153, 0.1972, 0.5453], ["O", 0.4613, 0.4101, 0.7486], ["Al", 0.8892, 0.099, 0.7781], ["O", 0.4986, 0.2213, 0.6207], ["Al", 0.4245, 0.9293, 0.5204], ["Al", 0.8149, 0.4518, 0.6317], ["Al", 0.9258, 0.5871, 0.5678], ["Ca", 0.2572, 0.7688, 0.721], ["Ca", 0.8163, 0.2211, 0.698], ["Al", 0.4747, 0.2033, 0.5677], ["Al", 0.8619, 0.8636, 0.9215], ["Al", 0.0359, 0.4005, 0.6498], ["O", 0.5362, 0.4083, 0.835], ["O", 0.5176, 0.2949, 0.9554], ["O", 0.4333, 0.8704, 0.7694], ["O", 0.2212, 0.909, 0.8102], ["O", 0.8792, 0.868, 0.4536], ["O", 0.7233, 0.6669, 0.7517], ["Al", 0.1427, 0.5854, 0.5115], ["O", 0.7696, 0.9206, 0.9618], ["Al", 0.2625, 0.8159, 0.6282]]}, "definitions": "The barrier for holes is the channel's valence edge less the insulator's, and that for electrons is the insulator's conduction edge less the channel's. By our own rule, the glass's valence edge passes over one filled level for every 20 anions, which in oxides usually puts it 0.2 to 0.7 eV under the highest, and with nitrogen can put it further. Its conduction edge passes over up to as many empty levels that are spread over fewer than ten atoms.", "run_times": ["r²SCAN and HSE06 on the channel's crystal in our DFT code (8 atoms): 227 s on 16 vCPUs (AMD EPYC).", "melt, quench and vibrations of the glass with PET-MAD, 6 runs (120 atoms): 1,281 to 2,503 s each on 4 vCPUs (AMD EPYC, Intel Xeon).", "r²SCAN relaxation of the glass in our DFT code, 6 runs (120 atoms): 113 to 518 s each on 16 vCPUs (AMD EPYC, Intel Xeon).", "levels of the glass in our DFT code, once with HSE06 and twice with dielectric-dependent PBE0, 6 runs (120 atoms): 210 to 281 s each on 16 vCPUs (AMD EPYC).", "melt and quench of the insulator on the channel with PET-MAD, 10 runs (245 atoms): 531 to 1,505 s each on 16 vCPUs (AMD EPYC, Intel Xeon).", "r²SCAN relaxation of the stack in our DFT code, 10 runs (245 atoms): 160 to 1,078 s each on 16 vCPUs (AMD EPYC, Intel Xeon)."]}